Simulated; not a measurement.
{"formula": "LiMg2Ag", "space_group": "Fm-3m", "property": "relaxed structure and formation energy", "method": {"name": "r²SCAN", "program": "dft", "known_error": "On alloys and other crystals with few anions or none in our tests, it missed measured formation enthalpies by 0.05 eV per atom and volumes by 1.5% on average. Its competing phases and elements may have used any of our builds. Put on one zero, their energies agreed within 0.13 meV per atom in nine of ten, but about one magnetic run in fifty ended in another state."}, "notes": ["A learned potential took the relaxation's first steps, and DFT finished it. No distortion of lower symmetry was looked for, except any that an order of spins or orbitals brings, so the crystal may be unstable against one.", "The hull is built from a list of measured and predicted phases of these elements, in the same method. Most of those were relaxed by a learned potential and then loosely by DFT, which in a few left the potential's cell as it was.", "In our tests the cohesive energies of 22 transition metals missed by 0.4 eV per atom on average, and a compound carries its elements' errors in proportion.", "The states at the Fermi level are averaged over about 0.1 eV.", "The formation energy is relative to bcc Li, hcp Mg and fcc Ag.", "Our list of phases has no other structure of this formula, so none was compared.", "The relaxed crystal is itself among the listed phases, one from the Materials Project."], "structure": {"cell": {"a": 6.642}, "sites": [["Li", "4a", 0, 0, 0], ["Mg", "8c", 0.25, 0.25, 0.25], ["Ag", "4b", 0.5, 0.5, 0.5]], "relaxed_in": "r²SCAN", "before_relaxation": {"source": "a calculated one from the Open Quantum Materials Database", "space_group": "Fm-3m", "cell": {"a": 6.658}, "sites": [["Li", "4a", 0, 0, 0], ["Mg", "8c", 0.25, 0.25, 0.25], ["Ag", "4b", 0.5, 0.5, 0.5]]}}, "values": {"formation_energy_eV_per_atom": -0.194, "energy_above_hull_meV_per_atom": 0, "cohesive_energy_eV_per_atom": 2.16, "band_gap_eV": 0.0, "states_at_fermi_level_per_eV_per_atom": 0.32, "unenhanced_sommerfeld_coefficient_mJ_per_K2_per_mol_of_atoms": 0.76, "density_g_per_cm3": 3.7, "volume_Å3_per_atom": 18.31, "magnetic_order": "none", "dimensions_of_bonding": 3, "is_polar": false, "nearest_neighbours_Å": {"Li–Mg": 2.88, "Mg–Ag": 2.88}, "neighbours": {"Li": "8 Mg at 2.88 Å and 6 Ag at 3.32 Å", "Mg": "4 Ag at 2.88 Å, 4 Li at 2.88 Å and 6 Mg at 3.32 Å", "Ag": "8 Mg at 2.88 Å and 6 Li at 3.32 Å"}, "lowest_mixture_of_other_formulas": [{"formula": "Li3Mg4Ag2", "space_group": "P-3m1", "share_of_atoms": 0.45, "formation_energy_eV_per_atom": -0.165, "structure_is_from": "Alexandria"}, {"formula": "LiMg3Ag2", "space_group": "P-3m1", "share_of_atoms": 0.3, "formation_energy_eV_per_atom": -0.199, "structure_is_by_analogy": true}, {"formula": "LiMg3Ag", "space_group": "Cmcm", "share_of_atoms": 0.25, "formation_energy_eV_per_atom": -0.157, "structure_is_from": "Alexandria"}], "energy_above_that_mixture_meV_per_atom": -21}, "notes_on_the_results": {"notes": ["No moments survive from a start with parallel spins."]}, "run_times": {"relaxation_and_ground_state": ["The learned potential PET-MAD, first guess at the structure, which DFT may not use (4 atoms): 20 s on 4 vCPUs (AMD EPYC).", "r²SCAN single point, 3 runs (4 atoms): from 5 s (432 k-points, light settings) to 6 s (432 k-points, spin-polarised, light settings) on 4 vCPUs (Intel Xeon), summing to 17 s.", "r²SCAN relaxation, 2 runs (4 atoms, 5 steps): 9 s (8×8×8 k-mesh) and 19 s (14×14×14 k-mesh) on 4 vCPUs (Intel Xeon).", "r²SCAN single point with band energies (4 atoms, 9×9×9 k-mesh, bands at 108 k-points): 10 s on 4 vCPUs (Intel Xeon).", "Together these used 5.0 vCPU-minutes."]}}